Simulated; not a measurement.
{"formula": "Ba2Pd5Zn12", "space_group": "R-3m", "property": "plasma frequency and Fermi velocity", "method": {"name": "r²SCAN", "program": "The DFT code and BoltzTraP2 26.3.1", "known_error": "In our tests on 28 metals, its plasma frequencies missed the measured ones by 13% in the median and were mostly too high, most of all in the magnets Fe and FeSn, at 1.7 and 2.6 times the measured."}, "notes": ["BoltzTraP2 interpolated the bands from 1353 irreducible k-points. The sums over the Fermi surface are at 300 K, without spin–orbit coupling. The plasma frequency is Drude's, unscreened. All electrons are taken to have one mean free path λ, which isn't calculated. Correlations that make electrons heavier are left out."], "structure": {"cell": {"a": 9.473, "c": 13.078}, "sites": [["Ba", "6c", 0, 0, 0.3503], ["Pd", "6c", 0, 0, 0.1047], ["Pd", "9d", 0.5, 0, 0.5], ["Zn", "18f", 0.2746, 0, 0], ["Zn", "18h", 0.152, 0.848, 0.1774]], "relaxed_in": "r²SCAN", "starting_structure": "a calculated one from the Alexandria database"}, "values": {"plasma_frequency_eV": 3.7, "rms_fermi_velocity_1e5_m_per_s": 4.8, "resistivity_times_mean_free_path_1e-16_ohm_m2": 18.4, "lowest_plasma_frequency_eV": 3.24, "highest_plasma_frequency_eV": 4.47, "resistivity_times_mean_free_path_along_best_axis_1e-16_ohm_m2": 13.0, "resistivity_times_mean_free_path_along_worst_axis_1e-16_ohm_m2": 23.2}, "ground_state": {"method": "r²SCAN", "program": "dft", "energy_above_hull_meV_per_atom": 87, "magnetic_order": "none"}, "notes_on_the_results": {"notes": ["The plasma frequency is 3.24 eV in the ab plane and 4.47 along c, with a root mean square of 3.70. On their own k-mesh, these sums have 0.40 states per eV and atom at the Fermi level.", "The resistivity times λ is 23.2 × 10⁻¹⁶ Ω m² in the ab plane and 13.0 along c, with a harmonic mean of 18.4."]}, "run_times": {"this_property": ["r²SCAN single point with band energies, 10 runs (19 atoms, 175 k-points): from 27 s (bands at 81 k-points) to 4.1 min (bands at 677 k-points) on 16 vCPUs (Intel Xeon), summing to 16 min.", "BoltzTraP2, band interpolation and Boltzmann transport, 5 runs (19 atoms, 7 bands): from 2 s (35 irreducible k-points) to 12 s (1,353 irreducible k-points) on 4 vCPUs (Intel Xeon), summing to 24 s.", "Together these used 4.2 vCPU-hours."]}}